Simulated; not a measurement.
{"formula": "KLi3B4O8", "space_group": "R-3", "property": "orbital make-up of the electronic states", "method": {"name": "r²SCAN, with Löwdin's projections of the states", "program": "our DFT code", "known_error": "In our tests on 61 crystals, our DFT code and VASP agreed within 0.05 eV on a centre and 1 point on a share nine times in ten, but another choice of orbitals often changes a share by 10 to 60% of itself, and typically moves a centre by 0.1 eV, or by 0.3 for an early metal's d and 0.7 for a metal's p."}, "notes": ["Our DFT code projects the states on free atoms' orbitals, made orthogonal by Löwdin's method, and our own script averages over energy, so counts and shares are approximate.", "A shell's centre is the mean energy of the middle 80% of its filled states, over all its element's atoms, and its marks are the means around their 10% and 90% points. Its count includes its share of the bonds, so a formally empty shell has one too.", "What a shell has below the lowest energy that is counted, as in the 2s bands of N, O and F, is left out, so its count can be short.", "Energies are from the valence-band top, and states are counted down to −12 eV, or −17 for K 3p. A shell may have gaps between its marks, so its centre is a mean and needn't be a level. Weight in a distant band can pull a mark far out, and the centre too.", "The shares of the highest filled and the lowest empty state are means over any states that are degenerate with them. Those within 0.3 eV can differ, since a flatter band nearby can outweigh that state.", "The remaining notes are on the crystal's structure and ground state.", "The gap in r²SCAN is typically 20 to 30% too narrow, by our tests."], "caution": "Some of these results are doubtful; see the notes after them.", "structure": {"cell": {"a": 9.192, "c": 19.75}, "sites": [["K", "3a", 0, 0, 0], ["K", "6c", 0, 0, 0.3252], ["Li", "3b", 0, 0, 0.5], ["Li", "6c", 0, 0, 0.1685], ["Li", "18f", 0.0205, 0.4072, 0.7176], ["B", "18f", 0.0034, 0.5949, 0.4207], ["B", "18f", 0.0106, 0.5047, 0.1662], ["O", "18f", -0.0004, 0.7833, 0.5346], ["O", "18f", 0.005, 0.5076, 0.3669], ["O", "18f", 0.0518, 0.8158, 0.1138], ["O", "18f", 0.047, 0.2285, 0.2156]], "relaxed_in": "r²SCAN", "starting_structure": "a measured one from the Crystallography Open Database"}, "values": {"filled_shells": {"K 3p": {"electrons_per_atom": 6.0, "centre_eV": -11.27, "lower_mark_eV": -11.4, "upper_mark_eV": -11.1}, "B 2p": {"electrons_per_atom": 1.1, "centre_eV": -4.92, "lower_mark_eV": -7.3, "upper_mark_eV": -2.4}, "O 2p": {"electrons_per_atom": 5.0, "centre_eV": -2.71, "lower_mark_eV": -6.8, "upper_mark_eV": -0.4}}, "shares_within_0.3_eV_of_the_valence_band_top_percent": {"O 2p": 96, "B 2p": 1, "the rest": 3}, "shares_within_0.3_eV_of_the_conduction_band_bottom_percent": {"O 2p": 5, "B 2p": 2, "the rest": 93}, "shares_of_the_highest_filled_state_percent": {"O 2p": 96, "B 2p": 2, "the rest": 3}, "shares_of_the_lowest_empty_state_percent": {"O 2p": 3, "B 2p": 1, "the rest": 96}}, "ground_state": {"method": "r²SCAN", "program": "our DFT code", "energy_above_hull_meV_per_atom": 0, "magnetic_order": "none"}, "notes_on_the_results": {"notes": ["The highest energy at which K 3p holds most of the states is −11.06 eV, and the next band begins 2.50 eV above that.", "The rest of the states lies in shells that aren't named, such as most elements' outer s, or in no orbital, as between the atoms. At the conduction-band bottom it is so large that the named shells are a poor description. Most metals' empty p shells aren't projected on, so their neighbours' counts and shares take in part of that weight."]}, "run_times": {"this_property": ["Our DFT code, r²SCAN single point with density of states (48 atoms, 4×4×4 k-mesh, 8×8×8 k-mesh for the density of states): 56 s on 16 vCPUs (AMD EPYC)."]}}